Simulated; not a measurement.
{"series": "Ions by the loss of L from CrL (L neutral), in the gas", "what_changes": "the ligand L", "about": "These values are gathered from the members' own records, and the series may have further members that aren't given here. A pair of members is compared in the methods that have both. The methods disagree on it if two put it in opposite orders, each by more than any stated margin, and it's otherwise too close to tell if one is within that margin. Signs are counted likewise. A percentage is null where the mean size is within the margin. Agreement between methods doesn't show that they're right.", "quantities": [{"quantity": "the threshold at 0 K of dissociative ionisation, in eV", "methods_and_checks": ["A threshold is the least energy that an electron has to bring for the parts at rest, with no barrier or resonance calculated, and a negative one means that the step gives out energy. Single points in PySCF, in a triple-zeta basis with diffuse functions (quadruple zeta for CCSD(T)), on ωB97X-D3(BJ) structures, with a shared spin–orbit shift and, unless the value is vertical, zero-point energy. A member may never have been made. Each ion has the lowest form that any start reached. Other isomers weren't searched for, and may lie lower. The check that follows covers only the members that are marked as within it. On 16 measured thresholds of dissociative ionisation (of halomethanes, three hydrides and three carbonyls), ωB97M-V is off by a mean of 0.25 eV (2.1%), which passes the limit of 3% that was set beforehand, as do its trends."], "members": [{"member": "e⁻ + Cr(C6H6) → Cr⁺ + C6H6 + 2 e⁻ (L = C6H6, benzene)", "ωB97M-V": 6.82, "PBE0-D3(BJ)": 7.26, "r²SCAN-D4": 7.63, "B2GP-PLYP-D3(BJ)": 7.02, "CCSD(T)": 7.09}, {"member": "e⁻ + Cr(PF3) → Cr⁺ + PF3 + 2 e⁻ (L = PF3, trifluorophosphine)", "ωB97M-V": 6.75, "PBE0-D3(BJ)": 7.18, "r²SCAN-D4": 7.57, "B2GP-PLYP-D3(BJ)": 6.84, "CCSD(T)": 6.82}], "agreement": {"margin": 0.05, "all methods": {"on_each_member's_sign": {"agree": 2, "disagree": 0}, "on_each_pair's_order": {"agree": 1, "disagree": 0}}, "PBE0-D3(BJ) against ωB97M-V": {"on_each_member's_sign": {"agree": 2, "disagree": 0}, "on_each_pair's_order": {"agree": 1, "disagree": 0}, "mean_difference": 0.435, "mean_absolute_difference_as_percent_of_the_mean_size": 6.4, "mean_absolute_difference_in_changes_between_members_as_percent_of_their_mean_size": 14.3}, "r²SCAN-D4 against ωB97M-V": {"on_each_member's_sign": {"agree": 2, "disagree": 0}, "on_each_pair's_order": {"agree": 1, "disagree": 0}, "mean_difference": 0.815, "mean_absolute_difference_as_percent_of_the_mean_size": 12.0, "mean_absolute_difference_in_changes_between_members_as_percent_of_their_mean_size": 14.3}, "B2GP-PLYP-D3(BJ) against ωB97M-V": {"on_each_member's_sign": {"agree": 2, "disagree": 0}, "on_each_pair's_order": {"agree": 1, "disagree": 0}, "mean_difference": 0.145, "mean_absolute_difference_as_percent_of_the_mean_size": 2.1, "mean_absolute_difference_in_changes_between_members_as_percent_of_their_mean_size": 157.1}, "CCSD(T) against ωB97M-V": {"on_each_member's_sign": {"agree": 2, "disagree": 0}, "on_each_pair's_order": {"agree": 1, "disagree": 0}, "mean_difference": 0.17, "mean_absolute_difference_as_percent_of_the_mean_size": 2.5, "mean_absolute_difference_in_changes_between_members_as_percent_of_their_mean_size": 285.7}}}, {"quantity": "the threshold at 0 K of dissociative attachment, with the electron on what remains, in eV", "methods_and_checks": ["A threshold is the least energy that an electron has to bring for the parts at rest, with no barrier or resonance calculated, and a negative one means that the step gives out energy. Single points in PySCF, in a triple-zeta basis with diffuse functions (quadruple zeta for CCSD(T)), on ωB97X-D3(BJ) structures, with a shared spin–orbit shift and, unless the value is vertical, zero-point energy. A member may never have been made. Each ion has the lowest form that any start reached. Other isomers weren't searched for, and may lie lower. Thresholds of attachment aren't checked against measurements."], "members": [{"member": "e⁻ + Cr(C6H6) → Cr⁻ + C6H6 (L = C6H6, benzene)", "ωB97M-V": -0.51, "PBE0-D3(BJ)": -0.12, "r²SCAN-D4": -0.06, "B2GP-PLYP-D3(BJ)": -0.21, "CCSD(T)": -0.32}, {"member": "e⁻ + Cr(PF3) → Cr⁻ + PF3 (L = PF3, trifluorophosphine)", "ωB97M-V": -0.58, "PBE0-D3(BJ)": -0.21, "r²SCAN-D4": -0.12, "B2GP-PLYP-D3(BJ)": -0.39, "CCSD(T)": -0.59}], "agreement": {"margin": 0.05, "all methods": {"on_each_member's_sign": {"agree": 2, "disagree": 0}, "on_each_pair's_order": {"agree": 1, "disagree": 0}}, "PBE0-D3(BJ) against ωB97M-V": {"on_each_member's_sign": {"agree": 2, "disagree": 0}, "on_each_pair's_order": {"agree": 1, "disagree": 0}, "mean_difference": 0.38, "mean_absolute_difference_as_percent_of_the_mean_size": 69.7, "mean_absolute_difference_in_changes_between_members_as_percent_of_their_mean_size": 28.6}, "r²SCAN-D4 against ωB97M-V": {"on_each_member's_sign": {"agree": 2, "disagree": 0}, "on_each_pair's_order": {"agree": 1, "disagree": 0}, "mean_difference": 0.455, "mean_absolute_difference_as_percent_of_the_mean_size": 83.5, "mean_absolute_difference_in_changes_between_members_as_percent_of_their_mean_size": 14.3}, "B2GP-PLYP-D3(BJ) against ωB97M-V": {"on_each_member's_sign": {"agree": 2, "disagree": 0}, "on_each_pair's_order": {"agree": 1, "disagree": 0}, "mean_difference": 0.245, "mean_absolute_difference_as_percent_of_the_mean_size": 45.0, "mean_absolute_difference_in_changes_between_members_as_percent_of_their_mean_size": 157.1}, "CCSD(T) against ωB97M-V": {"on_each_member's_sign": {"agree": 2, "disagree": 0}, "on_each_pair's_order": {"agree": 1, "disagree": 0}, "mean_difference": 0.09, "mean_absolute_difference_as_percent_of_the_mean_size": 18.3, "mean_absolute_difference_in_changes_between_members_as_percent_of_their_mean_size": 285.7}}}]}